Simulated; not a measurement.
{"subject": "Si with Bi on 1.85% of the Si sites (9.2×10²⁰ cm⁻³)", "series": ["Dopants on 1.85% of the Si sites of Si (9.2×10²⁰ cm⁻³)", "Bi in Si"], "host": {"name": "Si", "space_group": "Fd-3m", "conventional_vectors_ang": {"a": [5.444, 0.0, 0.0], "b": [0.0, 5.444, 0.0], "c": [0.0, 0.0, 5.444]}, "about": "Its lattice was relaxed beforehand in our DFT code, with r²SCAN.", "conduction_edge_at": "0.83 of the way from Γ to X", "valence_edge_at": "Γ"}, "cell": {"about": "One neutral dopant in a periodic cell with the undoped lattice, so the dopants form an ordered array, all of them substitutional, with no pairs, clusters or compensating defects. It doesn't show whether so much can be dissolved, or how much of it would be active in a real sample. In particular, one neutral dopant can't form a negative DX centre by taking another's electron.", "formula": "Si53Bi", "nearest_dopants_apart_ang": 11.5, "vectors_ang": [[0.0, 8.167, 8.167], [8.167, 0.0, 8.167], [8.167, 8.167, 0.0]]}, "structure": {"method": "r²SCAN in VASP 6.6.1 (our patched build), on a k-mesh of 3×3×3, through Γ, with our own optimiser. PBEsol first relaxed 6 starts with no symmetry in a cell of 64 atoms: the dopant on its site, with its neighbours moved out or in, with a bond broken in either of two ways, and shaken. r²SCAN then relaxed the lowest few there, each with the symmetry that it nearly had, and the best once more with no symmetry and a bond stretched. The lowest, and up to three others that might be lower at this concentration, were then relaxed in this cell. A form with less symmetry is taken only if it's lower by about 0.03 eV. In r²SCAN, a dopant whose valence differs from the replaced atom's began with a moment, and unless one is given lost it, or was lower without it. A hybrid's own relaxation, which wasn't run, might trap a carrier that this leaves free.", "site": "Si site, beside 4 Si", "point_group": "-43m", "keeps_the_site's_symmetry": true, "dopant's_move_ang": 0.0, "bonds_ang": ["Si 2.609", "Si 2.609", "Si 2.609", "Si 2.609"], "the_replaced_atom's_bonds_ang": ["Si 2.357", "Si 2.357", "Si 2.357", "Si 2.357"], "atoms_near_the_dopant_ang": ["Bi 0.000 0.000 0.000", "Si -1.507 1.507 1.506", "Si 1.507 -1.506 1.506", "Si -1.507 -1.506 -1.507", "Si 1.506 1.506 -1.507", "Si 2.751 2.751 0.016", "Si -2.751 -2.751 0.016", "Si 2.751 0.016 2.751", "Si -0.016 -2.751 2.751", "Si -2.751 0.016 -2.751", "Si -0.016 2.751 -2.751", "Si 0.016 2.751 2.751", "Si -2.751 -0.016 2.751", "Si -2.751 2.751 -0.016", "Si 0.016 -2.751 -2.751", "Si 2.751 -0.016 -2.751", "Si 2.751 -2.751 -0.016"]}, "lattice_strain": {"method": "r²SCAN in VASP 6.6.1 (our patched build): the doped cell's stress, less the undoped cell's and corrected for the plane waves' cutoff and the forces left on its atoms, over the host's stiffness. This is the strain that would free the cell, to first order, averaged over the dopant's orientations. It includes the free carriers' own effect. The bands below are at the undoped lattice, and the gap's further change is the undoped host's under this strain, in r²SCAN.", "known_error": "Against measured lattices, for 17 dopants in Si, Ge, diamond, GaAs, GaSb and two oxides, the median error in the strain over the dopants' density was 0.25 Å³, or 9%, with every sign right, which passed our check. In those oxides, Nb's in SrTiO₃ was 1% too large, and Sn's in In₂O₃ 37% too small. It has no layered host.", "mean_linear_strain_percent": 0.422, "linear_strain_over_the_dopants'_density_ang3": 4.6, "gap's_further_change_eV": 0.022}, "bands": {"method": "Each method is a self-consistent run in VASP 6.6.1 (our patched build) on the structure above, with a Gaussian smearing of 0.08 eV and no spin–orbit coupling. Our own script unfolds its orbitals by projecting them on the host's Bloch states. A doped cell's band edge is where most of the weight of the host's edge state has gone, so the dopant's own states may lie in the gap beyond it. Where the dopant splits degenerate states, an edge or valley is the mean of those that fold onto one k-point of the cell. Changes are from the same cell with no dopant, and an edge's own shift is against the mean potential at the cores of the host's atoms beyond the dopant's neighbours. A share on an atom is that of the weight within all the atoms' spheres. Carriers count as free where over half of their orbital (or 35%, if that gives a whole number of them) lies on the host's few states nearest the edge, or nearly all on its nearest dozen, and the edge itself holds some. Two filled orbitals that share one such state evenly count as one. The plane waves reach 330 eV, with the PAW files Bi_d_GW and Si_GW. The undoped host's Fermi surface for that many carriers comes from fine k-meshes of its primitive cell, in the same method, at 0 K, and gives the rigid bands' values. The unfolded band's shift and slope at 4 pairs of k-points then give the values with the dopant, and those with the same carriers in a uniform background in its place. Those points lie away from the array's Bragg planes, on HSE06's surface for the nearest of 0.5, 1, 2 or 3 carriers in the cell. An ordered array also slows an orbital just by mixing in the host's states that it folds nearby, as a random alloy wouldn't. So the slope is divided by that which the same mixture of up to 14 of the nearest would have in the rigid bands. The Fermi level and the edges keep the array's repulsion between those states, except among nearly level ones, whose mean is taken. The optical mass is ne²/ε₀ωp², with ωp unscreened, so a measured plasma edge lies lower by about √ε∞. It has no enhancement by phonons. None of these functionals has the carriers' dynamical screening, which narrows a real doped crystal's gap, and only the hybrid has part of their exchange. The array folds host states near the conduction edge onto each other, and the dopant's self-consistent potential mixes them. The scattering potential is the root-mean-square matrix element between those that first become nearly level, about 0.14 eV from the edge and 1.09 Å⁻¹ apart, times the cell's volume. Where a second band is nearly level at the same wavevector, the mean includes the element with it too, which may be zero by symmetry. In the Born approximation the rate of scattering between them goes as its square. It isn't a mobility, and says nothing of scattering between other states. It's left out where the dopant mixes them strongly with further levels.", "known_error": "The masses missed our check against measured plasma energies: for 10 pairs of host and dopant, HSE06's median error was 32%, and the meta-GGAs' 19 to 34%. In HSE06, Mo in In₂O₃ got no mass, and counts as a miss. P in Ge was within 1%, Sn in In₂O₃ about 10% too light, C in GaAs 45% too heavy, and Nb in SrTiO₃ 65% too light. Two labs' masses for Al in ZnO themselves differ by a factor of 1.8. The rise of the absorption edge, or of the Fermi level over the valence edge, missed our check: for 10 donors in oxides and GaN, HSE06's was always above the measured one, by a median of 0.24 eV, or 82%, and the meta-GGAs' by 0.23 to 0.29 eV. It had the right order in 39 of the 41 pairs of one lab's samples that differ by over 0.05 eV. The gap's narrowing by carriers missed our check: for Si in β-Ga₂O₃ and Zn in GaAs, HSE06 gave only about 12% of that inferred from measurements, and the meta-GGAs about 5%. In our tests on F in ZnO and Al in Si, a cutoff of 620 eV with finer grids moved the meta-GGAs' change of gap, Fermi level and mass by at most 1%. For Al in 54 atoms of Si, a finer k-mesh moved HSE06's by 3%, 1% and under 1%. The array's shape matters. For 147 dopants in two shapes of cell, scaled to one concentration, r²SCAN's change of gap differed by a median of 0.012 eV (28% of it), and for one in ten by over 0.04 eV, or more than its own size. Between two shapes of cell, for 120 donors and acceptors in r²SCAN, the dopant's effect on the Fermi level differed by a median of 0.006 eV (2% of its depth), and for one in ten by over 0.04 eV (9%). Its effect on the mass differed by under 4% of the mass for nine in ten.", "HSE06, a screened hybrid": {"k_mesh": "2×2×2, through Γ", "spin": "It was run without spin.", "outcome": "Each dopant gives 1 free electron to the host's conduction band, or 9.2×10²⁰ cm⁻³.", "undoped_gap_eV": 1.149, "gap_change_eV": -0.09, "conduction_edge": {"shift_eV": -0.106, "weight_kept_percent": 93, "on_the_dopant_percent": 5.5}, "valence_edge": {"shift_eV": -0.016, "weight_kept_percent": 98, "on_the_dopant_percent": 4.9}, "free_electrons": {"with_the_dopant": {"fermi_level_above_the_conduction_edge_eV": 0.27, "fermi_level_above_the_valence_edge_eV": 1.329, "optical_mass_in_electron_masses": 0.353, "unscreened_plasma_energy_eV": 1.89}, "undoped_in_a_uniform_background": {"gap_change_eV": -0.031, "fermi_level_above_the_conduction_edge_eV": 0.269, "optical_mass_in_electron_masses": 0.349, "unscreened_plasma_energy_eV": 1.9}, "undoped_with_rigid_bands": {"fermi_level_above_the_conduction_edge_eV": 0.267, "optical_mass_in_electron_masses": 0.352, "unscreened_plasma_energy_eV": 1.9, "states_at_the_fermi_level_per_eV_cm3": 6.2e+21}}, "band_at_the_fermi_surface": {"slope_over_the_undoped_band's": 1.0, "at_each_pair_of_k_points": [1.0, 1.0, 1.0, 1.0], "with_only_the_seven_nearest_put_down_to_the_array": 0.99, "with_the_array's_own_slowing": 0.95, "weight_kept_percent": 94, "on_the_dopant_percent": 5.5, "mostly_in_its_shell": "s", "on_the_replaced_atom_when_undoped_percent": 1.9}, "scattering_potential_for_electrons_eV_ang3": 54.0}, "r²SCAN, a meta-GGA": {"k_mesh": "6×6×6, through Γ", "spin": "It was run without spin.", "outcome": "Each dopant gives 1 free electron to the host's conduction band, or 9.2×10²⁰ cm⁻³.", "undoped_gap_eV": 0.779, "gap_change_eV": -0.06, "conduction_edge": {"shift_eV": -0.083, "weight_kept_percent": 94, "on_the_dopant_percent": 4.9}, "valence_edge": {"shift_eV": -0.022, "weight_kept_percent": 98, "on_the_dopant_percent": 4.7}, "free_electrons": {"with_the_dopant": {"fermi_level_above_the_conduction_edge_eV": 0.259, "fermi_level_above_the_valence_edge_eV": 0.978, "optical_mass_in_electron_masses": 0.364, "unscreened_plasma_energy_eV": 1.86}, "undoped_in_a_uniform_background": {"gap_change_eV": -0.01, "fermi_level_above_the_conduction_edge_eV": 0.26, "optical_mass_in_electron_masses": 0.36, "unscreened_plasma_energy_eV": 1.88}, "undoped_with_rigid_bands": {"fermi_level_above_the_conduction_edge_eV": 0.26, "optical_mass_in_electron_masses": 0.36, "unscreened_plasma_energy_eV": 1.87, "states_at_the_fermi_level_per_eV_cm3": 6.4e+21}, "rigid_bands'_change_with_spin_orbit_coupling": {"fermi_level's_depth_eV": 0.0, "optical_mass_percent": 0}}, "band_at_the_fermi_surface": {"slope_over_the_undoped_band's": 0.99, "at_each_pair_of_k_points": [0.98, 0.99, 0.99, 0.99], "with_only_the_seven_nearest_put_down_to_the_array": 0.98, "with_the_array's_own_slowing": 0.94, "weight_kept_percent": 94, "on_the_dopant_percent": 5.2, "mostly_in_its_shell": "s", "on_the_replaced_atom_when_undoped_percent": 1.9}, "scattering_potential_for_electrons_eV_ang3": 48.0}, "TASK, a meta-GGA made for band gaps": {"k_mesh": "6×6×6, through Γ", "spin": "It was run without spin.", "outcome": "Each dopant gives 1 free electron to the host's conduction band, or 9.2×10²⁰ cm⁻³.", "undoped_gap_eV": 1.024, "gap_change_eV": -0.091, "conduction_edge": {"shift_eV": -0.112, "weight_kept_percent": 90, "on_the_dopant_percent": 6.1, "split_between": [{"shift_eV": -0.112, "weight_percent": 90}, {"shift_eV": 0.421, "weight_percent": 8}]}, "valence_edge": {"shift_eV": -0.021, "weight_kept_percent": 98, "on_the_dopant_percent": 4.8}, "free_electrons": {"with_the_dopant": {"fermi_level_above_the_conduction_edge_eV": 0.27, "fermi_level_above_the_valence_edge_eV": 1.204, "optical_mass_in_electron_masses": 0.358, "unscreened_plasma_energy_eV": 1.88}, "undoped_in_a_uniform_background": {"gap_change_eV": -0.021, "fermi_level_above_the_conduction_edge_eV": 0.27, "optical_mass_in_electron_masses": 0.349, "unscreened_plasma_energy_eV": 1.9}, "undoped_with_rigid_bands": {"fermi_level_above_the_conduction_edge_eV": 0.27, "optical_mass_in_electron_masses": 0.35, "unscreened_plasma_energy_eV": 1.9, "states_at_the_fermi_level_per_eV_cm3": 6.2e+21}}, "band_at_the_fermi_surface": {"slope_over_the_undoped_band's": 0.98, "at_each_pair_of_k_points": [0.97, 0.98, 0.98, 0.98], "with_only_the_seven_nearest_put_down_to_the_array": 0.97, "with_the_array's_own_slowing": 0.91, "weight_kept_percent": 91, "on_the_dopant_percent": 6.0, "mostly_in_its_shell": "s", "on_the_replaced_atom_when_undoped_percent": 1.9}}, "LAK, a meta-GGA made for gaps and bonding": {"k_mesh": "6×6×6, through Γ", "spin": "It was run without spin.", "outcome": "Each dopant gives 1 free electron to the host's conduction band, or 9.2×10²⁰ cm⁻³.", "undoped_gap_eV": 1.136, "gap_change_eV": -0.079, "conduction_edge": {"shift_eV": -0.093, "weight_kept_percent": 91, "on_the_dopant_percent": 6.0}, "valence_edge": {"shift_eV": -0.014, "weight_kept_percent": 98, "on_the_dopant_percent": 5.0}, "free_electrons": {"with_the_dopant": {"fermi_level_above_the_conduction_edge_eV": 0.254, "fermi_level_above_the_valence_edge_eV": 1.311, "optical_mass_in_electron_masses": 0.385, "unscreened_plasma_energy_eV": 1.81}, "undoped_in_a_uniform_background": {"gap_change_eV": -0.005, "fermi_level_above_the_conduction_edge_eV": 0.255, "optical_mass_in_electron_masses": 0.377, "unscreened_plasma_energy_eV": 1.83}, "undoped_with_rigid_bands": {"fermi_level_above_the_conduction_edge_eV": 0.255, "optical_mass_in_electron_masses": 0.377, "unscreened_plasma_energy_eV": 1.83, "states_at_the_fermi_level_per_eV_cm3": 6.6e+21}}, "band_at_the_fermi_surface": {"slope_over_the_undoped_band's": 0.98, "at_each_pair_of_k_points": [0.97, 0.98, 0.99, 0.98], "with_only_the_seven_nearest_put_down_to_the_array": 0.97, "with_the_array's_own_slowing": 0.91, "weight_kept_percent": 92, "on_the_dopant_percent": 6.1, "mostly_in_its_shell": "s", "on_the_replaced_atom_when_undoped_percent": 1.9}, "scattering_potential_for_electrons_eV_ang3": 53.0}, "agreement": "The methods agree on the number of free carriers. At the undoped lattice the gap narrows in HSE06, r²SCAN, TASK and LAK. Against the rigid bands', the optical mass changes by no more than 8% in HSE06, r²SCAN, TASK and LAK."}, "run_times": ["PBEsol relaxation of a doped cell in VASP, 6 runs (64 atoms): 122 to 412 s each on 8 vCPUs (AMD EPYC, Intel Xeon).", "r²SCAN relaxation of a doped cell in VASP (64 atoms): 635 s on 16 vCPUs (AMD EPYC).", "r²SCAN relaxation of a doped cell in VASP (64 atoms): 1,091 s on 32 vCPUs (AMD EPYC).", "r²SCAN relaxation of a doped cell in VASP (54 atoms): 455 s on 8 vCPUs (AMD EPYC).", "r²SCAN bands of the doped cell in VASP (54 atoms): 753 s on 16 vCPUs (AMD EPYC).", "r²SCAN stress of the doped cell in VASP (54 atoms): 1,228 s on 16 vCPUs (AMD EPYC).", "r²SCAN stress of the undoped cell in VASP (54 atoms): 602 s on 16 vCPUs (Intel Xeon).", "r²SCAN bands of the undoped cell in VASP (54 atoms): 568 s on 16 vCPUs (AMD EPYC).", "r²SCAN bands of the undoped cell with carriers in a uniform background in VASP (54 atoms): 579 s on 16 vCPUs (AMD EPYC).", "TASK bands of the doped cell in VASP (54 atoms): 637 s on 16 vCPUs (AMD EPYC).", "TASK bands of the undoped cell in VASP (54 atoms): 418 s on 32 vCPUs (AMD EPYC).", "TASK bands of the undoped cell with carriers in a uniform background in VASP (54 atoms): 460 s on 16 vCPUs (AMD EPYC).", "LAK bands of the doped cell in VASP (54 atoms): 785 s on 16 vCPUs (AMD EPYC).", "LAK bands of the undoped cell in VASP (54 atoms): 384 s on 32 vCPUs (AMD EPYC).", "LAK bands of the undoped cell with carriers in a uniform background in VASP (54 atoms): 658 s on 16 vCPUs (AMD EPYC).", "HSE06 bands of the doped cell in VASP (54 atoms): 1,637 s on 32 vCPUs (AMD EPYC).", "HSE06 bands of the undoped cell in VASP (54 atoms): 1,277 s on 32 vCPUs (AMD EPYC).", "HSE06 bands of the undoped cell with carriers in a uniform background in VASP (54 atoms): 1,174 s on 32 vCPUs (Intel Xeon)."]}